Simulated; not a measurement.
{"formula": "Ac3N3Br", "space_group": "R-3", "property": "electric field gradients and quadrupole couplings", "method": {"name": "r²SCAN+rVV10", "program": "dft", "known_error": "In our tests on 74 crystals, none a known magnet or with a U, 83 quadrupole couplings lay typically 10% from the measured ones, but small ones can be far off, and in four salts with nearly degenerate d orbitals Fe's Mössbauer splittings were mostly 1.6 to 3 times too large."}, "notes": ["The gradients are for atoms at rest. Vzz is the tensor's principal value of largest size. A coupling is the size of eQVzz/h, for the isotope's tabulated quadrupole moment Q (Stone, IAEA, INDC(NDS)-0833, 2021).", "We haven't compared a gradient at Ac with measurement, so the known error doesn't cover it.", "The gradients are those of the magnetic state, whose order, uneven filling of the orbitals or slight distortion can give a site a gradient or an asymmetry that the structure's symmetry forbids. Where it makes a site's atoms differ, the largest is given. An NQR line leaves out the hyperfine field of that order, which would split it.", "The values leave out spin–orbit coupling."], "caution": "Some of these results are doubtful; see the notes after them.", "structure": {"cell": {"a": 7.31, "c": 23.937}, "sites": [["Ac", "18f", 0.0011, 0.3396, 0.3962], ["N", "18f", 0.0015, 0.3306, 0.6243], ["Br", "6c", 0, 0, 0.1667]], "relaxed_in": "r²SCAN+rVV10", "starting_structure": "a calculated one from the Alexandria database"}, "values": {"sites": {"Ac": {"Vzz_1e21_V_per_m2": 26.1, "asymmetry": 0.05}, "N": {"Vzz_1e21_V_per_m2": -2.22, "asymmetry": 0.22, "isotope": "14N", "quadrupole_coupling_size_MHz": 1.1, "highest_NQR_line_MHz": 0.883}, "Br": {"Vzz_1e21_V_per_m2": 2.73, "asymmetry": 0.0, "Vzz_axis": "along c", "isotope": "79Br", "quadrupole_coupling_size_MHz": 20.4, "highest_NQR_line_MHz": 10.2}}}, "ground_state": {"method": "r²SCAN+rVV10", "program": "dft", "energy_above_hull_meV_per_atom": 95, "magnetic_order": "ferromagnetic", "kind_of_order_is_decided_in_this_method": false}, "notes_on_the_results": {"notes": ["By Löwdin's projections, Br's p orbital along the axis of Vzz holds 1.73 electrons, and the two across it 1.79 each on average. These counts move charge from anions to cations, so they compare only between sites with like neighbours, and to about 0.03 electron. In our tests an imbalance of under 0.2 electron followed the gradient poorly.", "At Ac and N, a coarser mesh of k-points may change the gradient by up to a quarter, or by 0.04 × 10²¹ V/m² where it is small.", "The remaining notes are on the crystal's structure and ground state.", "The magnetic order is undecided, since the lowest states are too close to rank with confidence. DFT often gives a metal weak moments that the real one lacks, so this one's may not be real."]}, "run_times": {"this_property": ["r²SCAN+rVV10 single point with electric field gradients, 2 runs (14 atoms, spin-polarised): 34 s (245 k-points) and 85 s (648 k-points) on 16 vCPUs (AMD EPYC).", "r²SCAN+rVV10 single point (14 atoms, 245 k-points, spin-polarised): 74 s on 16 vCPUs (Intel Xeon).", "Together these used 51 vCPU-minutes."]}}